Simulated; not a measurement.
{"formula": "C12H16ClN5O2S", "space_group": "P-1", "property": "effective masses", "method": {"name": "r²SCAN+rVV10 without spin–orbit coupling or phonons, as the bare bands' conductivity masses, averaged over each edge's carriers at 300 K", "program": "The DFT code and BoltzTraP2 26.3.1"}, "notes": ["A carrier's mass is the harmonic mean over directions.", "The distance to the next band is the least at one k-point, among the states within 0.1 eV of the edge.", "A density-of-states mass gives the effective density of states at 300 K, and can lie under the conductivity mass where a band isn't parabolic.", "Values are capped at 50 mₑ. A heavier mass is only rough, and the interpolation's noise can make it far too light.", "Coordinates of k are in the reciprocal axes of the conventional cell.", "The remaining notes are on the crystal's structure and ground state.", "In a crystal of molecules, the gap in r²SCAN+rVV10 was typically 35 to 45% narrower than by G₀W₀ in our tests."], "values": {"electron_mass_mₑ": 47, "electron_masses_by_direction_mₑ": {"at 17° from [110]": 21, "at 18° from [1−10]": "over 50", "at 2° from the normal to the ab plane": "over 50"}, "electron_density_of_states_mass_mₑ": 12, "effective_density_of_conduction_states_at_300_K_per_cm3": 9.8e+20, "conduction_bottom_at": "zone-boundary point k = (0.5, 0, 0)", "distance_to_the_next_conduction_band_eV": 0.17, "hole_mass_mₑ": "over 50", "hole_masses_by_direction_mₑ": {"at 5° from a": "over 50", "at 8° from the normal to the ac plane": "over 50", "at 4° from the normal to the ab plane": "over 50"}, "hole_density_of_states_mass_mₑ": 15, "effective_density_of_valence_states_at_300_K_per_cm3": 1.5e+21, "valence_top_at": "zone-boundary point k = (0, 0.5, 0)", "distance_to_the_next_valence_band_eV": 0.2}, "structure": {"cell": {"a": 7.385, "b": 7.535, "c": 13.652, "alpha": 86.04, "beta": 74.1, "gamma": 83.92}, "sites": [["C", "2i", 0.0175, 0.4705, 0.3243], ["C", "2i", 0.0488, 0.7544, 0.9804], ["C", "2i", 0.1946, 0.5515, 0.3154], ["C", "2i", 0.2503, 0.127, 0.4209], ["C", "2i", 0.2648, 0.1598, 0.5165], ["C", "2i", 0.3905, 0.8318, 0.9916], ["C", "2i", 0.399, 0.1602, 0.3345], ["C", "2i", 0.4287, 0.2245, 0.528], ["C", "2i", 0.423, 0.7427, 0.5588], ["C", "2i", 0.4378, 0.7735, 0.6546], ["C", "2i", 0.4471, 0.2535, 0.6274], ["C", "2i", 0.4612, 0.6616, 0.2442], ["H", "2i", 0.0012, 0.8021, 0.0578], ["H", "2i", 0.0415, 0.3433, 0.0311], ["H", "2i", 0.0458, 0.3323, 0.3006], ["H", "2i", 0.0591, 0.4562, 0.726], ["H", "2i", 0.0508, 0.8638, 0.9234], ["H", "2i", 0.068, 0.5256, 0.5969], ["H", "2i", 0.1248, 0.0751, 0.4115], ["H", "2i", 0.1487, 0.1332, 0.5826], ["H", "2i", 0.2051, 0.1533, 0.7319], ["H", "2i", 0.2741, 0.0787, 0.2409], ["H", "2i", 0.305, 0.5556, 0.151], ["H", "2i", 0.295, 0.6961, 0.5499], ["H", "2i", 0.3108, 0.8759, 0.0671], ["H", "2i", 0.3223, 0.7521, 0.7218], ["H", "2i", 0.3875, 0.9381, 0.9335], ["H", "2i", 0.4638, 0.2166, 0.0114], ["O", "2i", 0.2745, 0.5095, 0.048], ["O", "2i", 0.3928, 0.1302, 0.2399], ["N", "2i", 0.2438, 0.6041, 0.3941], ["N", "2i", 0.3225, 0.5806, 0.2234], ["N", "2i", 0.3267, 0.2192, 0.7185], ["N", "2i", 0.378, 0.2712, 0.8007], ["N", "2i", 0.4126, 0.6725, 0.3478], ["S", "2i", 0.2838, 0.6487, 0.9605], ["Cl", "2i", 0.0365, 0.9725, 0.236]], "relaxed_in": "r²SCAN+rVV10", "starting_structure": "a measured one, of the deuterated compound, from the Crystallography Open Database"}, "ground_state": {"method": "r²SCAN+rVV10", "program": "dft", "energy_above_hull_meV_per_atom": 244, "magnetic_order": "none"}, "notes_on_the_results": {"notes": ["Electrons, whose edge lies at the zone-boundary point k = (0.5, 0, 0): 21.0 mₑ at 17° from [110], 65 at 18° from [1−10] and 750 at 2° from the normal to the ab plane, with a harmonic mean of 46.7. Their density-of-states mass, with all bands and valleys, is 11.5 mₑ. At the edge's own wavevector, the next band lies 0.30 eV higher. Among the states within 0.1 eV of the edge, that vertical distance falls to about 0.17 eV.", "Holes, whose edge lies at the zone-boundary point k = (0, 0.5, 0): 65 mₑ at 5° from a, 110 at 8° from the normal to the ac plane and 1100 at 4° from the normal to the ab plane, with a harmonic mean of 120. Their density-of-states mass, with all bands and valleys, is 15.4 mₑ. At the edge's own wavevector, the next band lies 0.29 eV lower. Among the states within 0.1 eV of the edge, that vertical distance falls to about 0.20 eV."], "on_the_method": {"known_error": "We have no test on crystals of molecules or on bands as narrow as its electrons' and holes', whose masses depend strongly on the functional, and whose real carriers often hop as small polarons."}}, "run_times": {"this_property": ["r²SCAN+rVV10 single point with band energies, 4 runs (74 atoms, 18 k-points): from 26 s (bands at 43 k-points) to 2.6 min (bands at 320 k-points) on 16 vCPUs (Intel Xeon), summing to 5.8 min.", "BoltzTraP2, band interpolation and Boltzmann transport (74 atoms, 5 bands, 43 irreducible k-points): 4 s on 4 vCPUs (AMD EPYC).", "Together these used 93 vCPU-minutes."]}}